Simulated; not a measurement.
{"material": "amorphous In₃₉Zn₃₆Sn₂₅ oxide", "nominal_atomic_percent": {"In": 15.95, "O": 59.1, "Sn": 10.22, "Zn": 14.72}, "how_its_cells_were_made": "The learned potential PET-MAD-S 1.6 cooled 6 melts of about 100 atoms (starting temperature 3400 to 4000 K) at 75 to 88 K/ps, with its pressure corrected to DFT's, to 45% of their starting temperature, and then to 300 K in a few ps. VASP, in r²SCAN+rVV10 without spin, then relaxed each glass's atoms and volume at 0 K. Springs kept the hot anions from pairing. So fast a quench leaves more disorder than a real glass has, and the composition may really crystallise or unmix.", "cell": "Number 4 of 6. One cell's values scatter about the glass's.", "atoms_in_the_cell": {"In": 16, "O": 61, "Sn": 11, "Zn": 15}, "structure": {"method": "A learned potential's quench, last relaxed in r²SCAN+rVV10 by our DFT code.", "cubic_cell_side_angstrom": 10.93, "positions_angstrom": {"In": [[4.09, 6.63, 10.7], [6.97, 2.05, 2.37], [2.95, 7.34, 7.55], [1.42, 5.84, 1.94], [10.66, 3.15, 7.82], [1.78, 4.88, 5.5], [2.92, 9.94, 9.33], [0.44, 10.45, 7.23], [1.01, 1.66, 2.66], [0.91, 9.48, 0.97], [3.29, 9.8, 5.35], [5.82, 9.14, 8.3], [4.07, 0.34, 1.75], [9.86, 6.51, 6.87], [7.86, 5.12, 1.21], [9.22, 9.2, 9.8]], "O": [[2.2, 9.25, 7.47], [3.59, 5.68, 1.79], [7.15, 8.67, 4.98], [4.28, 9.71, 3.35], [6.91, 10.53, 7.11], [4.56, 8.4, 6.37], [5.03, 5.07, 9.65], [8.11, 3.26, 4.26], [1.64, 3.43, 6.96], [4.76, 10.87, 8.92], [9.86, 4.5, 5.86], [3.71, 2.22, 0.53], [9.46, 3.83, 1.72], [7.12, 9.45, 10.05], [1.45, 3.74, 1.79], [10.09, 8.54, 6.35], [8.83, 1.19, 2.68], [0.51, 5.63, 3.82], [9.53, 3.2, 9.65], [10.9, 5.3, 8.24], [0.47, 10.58, 2.72], [7.28, 6.67, 0.08], [5.97, 0.95, 3.99], [9.12, 10.67, 4.79], [9.75, 9.56, 0.82], [0.6, 8.63, 9.89], [1.26, 3.31, 9.69], [3.33, 3.96, 4.47], [6.79, 3.42, 0.55], [8.06, 6.26, 5.79], [9.3, 7.22, 8.98], [3.77, 0.86, 6.04], [6.51, 7.28, 7.77], [7.58, 9.15, 2.49], [1.76, 0.68, 8.67], [8.35, 5.8, 3.1], [10.85, 2.72, 4.06], [4.0, 2.93, 8.53], [10.1, 8.29, 3.42], [4.89, 8.1, 1.05], [5.8, 5.15, 5.8], [5.65, 2.77, 6.31], [4.1, 8.15, 9.22], [6.04, 0.48, 1.23], [1.23, 10.09, 5.24], [2.27, 6.25, 9.5], [2.04, 7.81, 1.56], [9.56, 10.53, 8.3], [2.64, 10.53, 0.4], [7.17, 4.52, 8.1], [0.42, 1.54, 0.65], [2.53, 7.82, 4.29], [10.87, 5.64, 0.41], [3.08, 1.52, 3.18], [6.78, 1.69, 9.07], [3.46, 5.42, 7.08], [8.46, 2.39, 6.74], [5.32, 3.35, 3.02], [10.79, 1.42, 6.55], [5.27, 6.89, 3.85], [1.11, 6.77, 6.24]], "Sn": [[9.78, 4.45, 3.69], [10.85, 3.46, 0.26], [5.1, 4.36, 7.64], [9.37, 10.19, 2.72], [4.5, 2.18, 4.62], [6.12, 7.18, 5.78], [0.27, 6.65, 9.67], [3.82, 7.79, 2.71], [9.41, 1.67, 5.03], [7.7, 4.19, 6.07], [0.59, 8.24, 4.81]], "Zn": [[8.25, 7.6, 3.68], [4.9, 5.04, 3.87], [6.79, 8.5, 0.82], [7.66, 3.25, 9.68], [2.07, 1.64, 10.43], [2.68, 1.83, 7.4], [8.4, 9.58, 6.23], [5.5, 1.13, 7.46], [6.21, 0.33, 10.3], [8.19, 0.89, 7.99], [2.37, 4.43, 8.63], [4.94, 3.25, 10.44], [7.43, 6.32, 9.13], [6.29, 10.0, 3.77], [3.44, 3.51, 2.03]]}}, "density": {"method": "The volume that VASP's r²SCAN+rVV10 gave after the learned potential's quench.", "known_error": "It was 4% from the measured density (root mean square) in 45 oxide glasses and dense films.", "g_per_cm3": 6.49}, "thermal_conductivity": {"method": "Calculated by the harmonic theory of Allen and Feldman, in r²SCAN+rVV10 without spin, by our plane-wave PAW DFT code. That relaxed the cell's atoms again at its volume, to 0.003 eV/Å, and found its force constants by perturbation theory, at 500 eV and Γ. They were interpolated to 4×4×4 wavevectors, with the long-ranged forces of the Born charges. A mode's diffusivity sums its couplings to the others by the heat flux, and we gave that sum's delta function a Gaussian's standard deviation of 0.95 meV, which is four spacings of the lower half of the modes. The modes have Bose–Einstein statistics, and the structure is frozen at every temperature. Anharmonicity, the long free paths of sound waves, any electrons' heat and a film's interfaces are left out.", "known_error": "It usually reads low, and it failed its check on films. For about 55 bulk oxide glasses at room temperature, it gave a median 0.8 of the measured value, and 0.65 to 1.1 for eight in ten. About a quarter of those were measured as diffusivities, which we multiplied by our own heat capacities. For 19 oxide and nitride films the median was 0.8 too, but that range was 0.5 to 1.6, and it predicted the changes between one laboratory's films no better than assuming none. In–Zn and In–Ga–Zn oxides read 0.45 to 0.75, and no oxide of Hf or Zr could be checked. Other temperatures are nearly unchecked, and the cold values can be much lower still, as Si₃N₄'s was at 100 K.", "at_300_k_w_per_m_k": 0.786, "along_x_y_and_z_at_300_k_w_per_m_k": [0.769, 0.806, 0.782], "by_temperature_w_per_m_k": {"100 K": 0.447, "150 K": 0.583, "200 K": 0.677, "250 K": 0.741, "300 K": 0.786, "400 K": 0.84, "500 K": 0.868, "600 K": 0.885}}, "dielectric_response": {"method": "Perturbation theory in r²SCAN+rVV10 by our DFT code, on a shifted 2×2×2 mesh, with the ions' part from the harmonic modes at Γ. One soft mode can dominate that part in a cell.", "known_error": "These weren't themselves checked against measurements. In 356 oxide cells both constants were a median 2% above those of a method in VASP, whose static constant erred by about 25% against measured oxides. That one was 1.6 to 1.8 times too high for five of nine films with much La or Zr, and only 0.4 to 0.6 of the four highest measured constants, those of Nb₂O₅, SrTa₂O₆, LaLuO₃ and a bismuth borate.", "electronic_dielectric_constant": 4.49, "static_dielectric_constant": 17.2, "mean_born_charges_e": {"In": 3.27, "O": -2.12, "Sn": 3.99, "Zn": 2.19}}, "run_times": ["r²SCAN+rVV10 relaxation, perturbation theory with a field and Allen–Feldman sums in our DFT code (103 atoms): 741 s on 16 vCPUs (AMD EPYC)."]}